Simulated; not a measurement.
{"fragment": "HfH(NH2)Cl", "formula": "HfH3NCl", "face": "HfN(100)", "about": "Part of a network of reactions for the thermal atomic layer deposition of HfN on itself. The slab was cut from the crystal at rev-vdW-DF2's lattice (a = 4.529 Å), and is 6.9 Å thick, with its lowest 50% of atoms held and Hf and N outermost. In rev-vdW-DF2 it had the lowest surface energy of 6 endings with the film's own formula, of 6 low-index faces that aren't polar, each in its smallest cell. In rev-vdW-DF2's tests of this slab with Cl, CO and an adatom, a finer k-mesh than the energies' moved an energy of adsorption by up to 0.02 eV (1.1%), a wider cell (where the site was the same) by 0.01 eV (0.6%), and more held layers by 0.07 eV (3.0%), where the percentages are of those energies' mean size. Its low work function can bring the program's warning of density in the vacuum, but 7.5 Å more vacuum moved the energies of NH₃, NH₂ and Br by at most 0.001 eV (0.1% of their binding). Vibrations are taken on a rigid slab, so by the reduced mass the stretch of a bond to one of its N, other than H's, can be a quarter or more too low.", "method": "Plane-wave PAW DFT. rev-vdW-DF2 made the structures and vibrations, from starts that learned potentials proposed, and r²SCAN+rVV10, optB88-vdW and RPBE are single points on those structures. optB88-vdW is close kin to rev-vdW-DF2, so their agreement shows little, and RPBE has no dispersion, so it binds large fragments too weakly. A star marks what is adsorbed. Each fragment is alone in its cell on a clean face, where a film that grows is crowded and rough. Energies are electronic, with no zero-point energy unless they say so. The slab is Hf40N40, with its lowest 40 atoms held, in a cell of 1.03 nm² by 25 Å, with a dipole correction. Its k-mesh is 2×2 shifted for structures and 3×3 for energies, which are extrapolated from a Gaussian smearing of 0.2 eV. Each energy had a search for lower electronic states. rev-vdW-DF2's also tested for a magnet, and the other methods have spin only where it found one. Free molecules and solids were relaxed in rev-vdW-DF2 too, in cells and meshes of their own, and each method has one cutoff for them and the slab. Atoms count as bonded within 1.22 times the sum of their covalent radii plus 0.1 Å, and hollows of different stacking aren't told apart. Wavenumbers are with the slab held still, so by the reduced mass the stretch of a bond to one of its atoms is too low, by up to about half where that atom is much the lighter.", "search": "The learned potential PET-MAD relaxed 112 starts, which were made by docking it at random sites. It then tried 64 changes to the lowest. Another learned potential relaxed 144 more starts. DFT relaxed 4 of the proposed structures.", "known_errors": ["Against 9 binding energies of H, O and small molecules on Ru, Rh and Ir, derived from measurements, the mean absolute error was 0.33 eV (29% of the mean size) in rev-vdW-DF2, 0.49 (43%) in r²SCAN+rVV10, 0.33 (29%) in optB88-vdW and 0.29 (25%) in RPBE. In rev-vdW-DF2, all of them were too strong. RPBE's error is mostly that of NH₃ and two alkanes, which it binds too weakly or not at all. In rev-vdW-DF2, 7 differences between them of over 0.2 eV (0.61 on average) were 25% off, and 100% had the right sign. So rev-vdW-DF2 missed our pass mark (0.2 eV and 25%, with differences under 50% off and 85% right in sign). Trends between faces are barely tested. No measured case had a halogen, a precursor or a large ligand, or was on Mo or a compound.", "In all 26 whole reactions that were checked against tabulated enthalpies (of metal halides, carbonyls and RuO₄), all four methods put the way from the gaseous precursor to the film too far uphill, by a mean 1.6 to 1.9 eV a molecule (47% to 57% of the mean size). Their spread doesn't show this error, and how it's shared among the steps is unknown.", "A random 75 early fragments were searched again, about three times as hard and from another seed. In rev-vdW-DF2 that found a state over 0.1 eV lower (3% of a mean formation energy) in 6 of them, by at most 0.8 eV. The larger ones among them had had about 50 to 65 starts on PET-MAD, where later ones have 112."], "formation_energy_eV": {"reaction": "Hf(solid) + HCl(g) + NH3(g) → HfH(NH2)Cl* + 0.5 H2(g)", "rev-vdW-DF2": -4.11, "r²SCAN+rVV10": -4.63, "optB88-vdW": -4.4, "RPBE": -3.02, "range": "1.61 eV, 40% of their mean size (0.52 eV without RPBE)", "signs": "agree"}, "in_rev-vdW-DF2": {"bonded": "Hf to 4 Hf and 1 N; Cl to 1 Hf; H to 1 Hf; N to 1 Hf", "bonds_to_the_slab_Å": {"Hf1–N(s)": [2.09], "Hf1–Hf(s)": [3.04, 3.14, 3.14, 3.23], "Cl2–Hf(s)": [2.7], "H3–Hf(s)": [2.0], "N4–Hf(s)": [2.33]}, "own_bonds_Å": {"Hf1–Cl2": 2.48, "Hf1–H3": 1.99, "Hf1–N4": 2.16, "N4–H5": 1.03, "N4–H6": 1.03}, "bader_charge_e": -0.49, "bader_charges_e": {"Hf1": 1.51, "Cl2": -0.74, "H3": -0.6, "N4": -1.34, "H5": 0.34, "H6": 0.34}, "work_function_eV": {"clean": 2.87, "with_it": 3.0}, "d_band_centre_of_the_bonded_atoms_when_clean_eV": 1.44, "largest_move_of_a_slab_atom_Å": 0.14, "wavenumbers_cm-1": "75 77 92 135 144 158 278 306 469 479 518 610 633 1035 1342 1469 3327 3407", "poses_and_their_eV_above_it_on_the_structures_mesh": [["Hf to 4 Hf and 1 N; Cl to 1 Hf; H to 1 Hf; N to 1 Hf", 0.0], ["Hf to 4 Hf and 1 N; H to 1 Hf; N to 1 Hf", 0.2], ["Hf to 4 Hf and 1 N; H to 1 Hf; N to 1 Hf", 0.29]], "structure_Å": "Hf1 0.00 0.00 2.08; Cl2 2.14 -1.11 2.65; H3 -0.95 -1.74 1.91; N4 -1.96 0.89 2.31; H5 -2.71 0.34 2.73; H6 -2.01 1.84 2.70; Hf(s) 2.02 -1.13 -0.05; Hf(s) -1.10 -2.17 -0.04; Hf(s) 0.97 1.98 -0.01; Hf(s) -2.14 0.95 -0.01; N(s) -0.07 -0.12 -0.01"}, "run_times": ["a search for a fragment's poses with the learned potential PET-MAD (86 atoms): 444 s on 16 vCPUs (AMD EPYC).", "relaxations with a learned potential, and not DFT (86 atoms): 32 s on one shared H100.", "rev-vdW-DF2 relaxation of a slab, 5 runs (80 to 86 atoms): 41 to 744 s each on 16 vCPUs (AMD EPYC, Intel Xeon).", "rev-vdW-DF2 single point on a slab, with a search for lower electronic states, 3 runs (80 to 86 atoms): 50 to 969 s each on 16 vCPUs (AMD EPYC, Intel Xeon).", "r²SCAN+rVV10 single point on a slab, with a search for lower electronic states, 2 runs (80 to 86 atoms): 185 to 903 s each on 16 vCPUs (AMD EPYC, Intel Xeon).", "optB88-vdW single point on a slab, with a search for lower electronic states, 2 runs (80 to 86 atoms): 68 to 78 s each on 16 vCPUs (AMD EPYC).", "RPBE single point on a slab, with a search for lower electronic states, 2 runs (80 to 86 atoms): 54 to 60 s each on 16 vCPUs (AMD EPYC).", "rev-vdW-DF2 force constants of an adsorbate by finite differences in the DFT code (86 atoms): 1,283 s on 16 vCPUs (Intel Xeon)."]}